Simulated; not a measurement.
{"formula": "MnNi7As2", "space_group": "I4/mmm", "property": "orbital make-up of the electronic states", "method": {"name": "r²SCAN, with Löwdin's projections of the states", "program": "our DFT code", "known_error": "In our tests on 61 crystals, our DFT code and VASP agreed within 0.05 eV on a centre and 1 point on a share nine times in ten, but another choice of orbitals often changes a share by 10 to 60% of itself, and typically moves a centre by 0.1 eV, or by 0.3 for an early metal's d and 0.7 for a metal's p."}, "notes": ["Our DFT code projects the states on free atoms' orbitals, made orthogonal by Löwdin's method, and our own script averages over energy, so counts and shares are approximate.", "A shell's centre is the mean energy of the middle 80% of its filled states, over all its element's atoms, and its marks are the means around their 10% and 90% points. Its count includes its share of the bonds, so a formally empty shell has one too.", "Energies are from the Fermi level, and states are counted down to −12 eV, or −17 for As 4s and As 4p. A shell may have gaps between its marks, so its centre is a mean and needn't be a level. Weight in a distant band can pull a mark far out, and the centre too.", "Densities of states are of both spins, and are converged to about 5%, except beside narrow peaks and in dips. Those at the Fermi level are averaged over about 0.1 eV, so beside a steep edge they take in its tail.", "The rest of the states lies in shells that aren't named, such as most elements' outer s, or in no orbital, as between the atoms. Most metals' empty p shells aren't projected on, so their neighbours' counts and shares take in part of that weight.", "The remaining notes are on the crystal's structure and ground state.", "r²SCAN can give a metal moments that are too large, or that the real one lacks, and can choose the wrong order."], "values": {"filled_shells": {"Mn 3d": {"electrons_per_atom": 5.6, "centre_eV": -2.75, "lower_mark_eV": -4.3, "upper_mark_eV": -0.8}, "Ni 3d": {"electrons_per_atom": 8.9, "centre_eV": -2.08, "lower_mark_eV": -3.9, "upper_mark_eV": -0.8}, "As 4s": {"electrons_per_atom": 1.6, "centre_eV": -12.74, "lower_mark_eV": -13.6, "upper_mark_eV": -7.5}, "As 4p": {"electrons_per_atom": 3.9, "centre_eV": -5.27, "lower_mark_eV": -7.0, "upper_mark_eV": -2.1}}, "states_at_the_fermi_level_per_eV_per_atom": 0.62, "mean_states_per_eV_per_atom_in_ranges_from_the_fermi_level": {"−1.5 to 0 eV": 1.53, "−0.3 to 0 eV": 0.59, "0 to 0.3 eV": 0.59, "0 to 1.5 eV": 0.48}, "shares_at_the_fermi_level_percent": {"Ni 3d": 73, "As 4p": 11, "Mn 3d": 5, "As 4s": 1, "the rest": 9}, "states_at_the_fermi_level_per_eV_per_atom_of_its_element": {"Mn 3d": 0.3, "Ni 3d": 0.64, "As 4s": 0.036, "As 4p": 0.35}}, "structure": {"cell": {"a": 3.624, "c": 18.891}, "sites": [["Mn", "2a", 0, 0, 0], ["Ni", "2b", 0, 0, 0.5], ["Ni", "4d", 0, 0.5, 0.25], ["Ni", "8g", 0, 0.5, 0.0932], ["As", "4e", 0, 0, 0.3293]], "relaxed_in": "r²SCAN", "starting_structure": "a calculated one from the Alexandria database"}, "ground_state": {"method": "r²SCAN", "program": "our DFT code", "energy_above_hull_meV_per_atom": 49, "magnetic_order": "antiferromagnetic"}, "notes_on_the_results": {"notes": ["Within 1.5 eV of the Fermi level the density of states, per eV and atom and averaged over about 0.1 eV, is highest (2.89) at −1.45 eV. Within 1.5 eV of the Fermi level it is lowest (0.35) at +0.60 eV."]}, "run_times": {"this_property": ["Our DFT code, r²SCAN single point with density of states (20 atoms, 300 k-points, 1,296-point k-mesh for the density of states, spin-polarised): 2.5 min on 16 vCPUs (AMD EPYC)."]}}